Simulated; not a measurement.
{"series": "Permittivity and gap: rutile TiO₂, as a (100) film strained towards the lattice of MoO₂", "what_changes": "the share of the misfit", "about": "These values are gathered from the members' own records, and the series may have further members that aren't given here. A pair of members is compared in the methods that have both. The methods disagree on it if two put it in opposite orders, each by more than any stated margin, and it's otherwise too close to tell if one is within that margin. Signs are counted likewise. A percentage is null where the mean size is within the margin. Agreement between methods doesn't show that they're right.", "quantities": [{"quantity": "1000 over the static permittivity normal to the film", "methods_and_checks": ["DFT in VASP at 0 K, in small ordered cells, from structures that the learned potential PET-MAD proposed. Each functional has its own relaxations. A ferroelectric cell's permittivity is that of one frozen domain. So a dopant or strain that makes it more polar can lower it here, and yet raise it at room temperature, by bringing the Curie point nearer. No such permittivity has a check against measurements. Of the checks against measurements that bear on such cells, r²SCAN+rVV10 passed 1 and missed 3, as the members' records say. Undoped rutile TiO₂ is much too soft here. Its permittivity in r²SCAN+rVV10 is about 270 along a and 440 along c, against a measured 90 and 167 at room temperature, and 115 and 251 at 4 K (Samara and Peercy). So it probably turns polar too readily with strain or dopants. In PBEsol even the stress-free crystal distorts, by its vibration at (½, ½, ¼), which the real one doesn't."], "members": [{"member": "0%", "note": "Its own record lists a doubt.", "r²SCAN+rVV10": 3.7, "PBEsol": 3.4, "LDA": 5.1}, {"member": "25%", "note": "Its own record lists a doubt.", "r²SCAN+rVV10": 4.9, "PBEsol": 4.7, "LDA": 6.4}, {"member": "50%", "note": "Its own record lists a doubt.", "r²SCAN+rVV10": 6.0, "PBEsol": 6.7, "LDA": 7.6}, {"member": "100%", "note": "Its own record lists a doubt.", "r²SCAN+rVV10": 13.1, "PBEsol": 14.4, "LDA": 10.9}], "agreement": {"margin": 0.4, "all methods": {"on_each_member's_sign": {"agree": 4, "disagree": 0}, "on_each_pair's_order": {"agree": 6, "disagree": 0}}, "PBEsol against r²SCAN+rVV10": {"on_each_member's_sign": {"agree": 4, "disagree": 0}, "on_each_pair's_order": {"agree": 6, "disagree": 0}, "mean_difference": 0.375, "mean_absolute_difference_as_percent_of_the_mean_size": 9.0, "mean_absolute_difference_in_changes_between_members_as_percent_of_their_mean_size": 19.5}, "LDA against r²SCAN+rVV10": {"on_each_member's_sign": {"agree": 4, "disagree": 0}, "on_each_pair's_order": {"agree": 6, "disagree": 0}, "mean_difference": 0.575, "mean_absolute_difference_as_percent_of_the_mean_size": 24.2, "mean_absolute_difference_in_changes_between_members_as_percent_of_their_mean_size": 39.2}}}, {"quantity": "1000 over the mean static permittivity", "methods_and_checks": ["DFT in VASP at 0 K, in small ordered cells, from structures that the learned potential PET-MAD proposed. Each functional has its own relaxations. A ferroelectric cell's permittivity is that of one frozen domain. So a dopant or strain that makes it more polar can lower it here, and yet raise it at room temperature, by bringing the Curie point nearer. No such permittivity has a check against measurements. Of the checks against measurements that bear on such cells, r²SCAN+rVV10 passed 1 and missed 3, as the members' records say. Undoped rutile TiO₂ is much too soft here. Its permittivity in r²SCAN+rVV10 is about 270 along a and 440 along c, against a measured 90 and 167 at room temperature, and 115 and 251 at 4 K (Samara and Peercy). So it probably turns polar too readily with strain or dopants. In PBEsol even the stress-free crystal distorts, by its vibration at (½, ½, ¼), which the real one doesn't."], "members": [{"member": "0%", "note": "Its own record lists a doubt.", "r²SCAN+rVV10": 3.1, "PBEsol": 2.0, "LDA": 4.1}, {"member": "25%", "note": "Its own record lists a doubt.", "r²SCAN+rVV10": 4.0, "PBEsol": 3.2, "LDA": 5.0}, {"member": "50%", "note": "Its own record lists a doubt.", "r²SCAN+rVV10": 4.5, "PBEsol": 4.6, "LDA": 5.5}, {"member": "100%", "note": "Its own record lists a doubt.", "r²SCAN+rVV10": 9.1, "PBEsol": 9.4, "LDA": 6.9}], "agreement": {"margin": 0.3, "all methods": {"on_each_member's_sign": {"agree": 4, "disagree": 0}, "on_each_pair's_order": {"agree": 6, "disagree": 0}}, "PBEsol against r²SCAN+rVV10": {"on_each_member's_sign": {"agree": 4, "disagree": 0}, "on_each_pair's_order": {"agree": 6, "disagree": 0}, "mean_difference": -0.375, "mean_absolute_difference_as_percent_of_the_mean_size": 11.1, "mean_absolute_difference_in_changes_between_members_as_percent_of_their_mean_size": 27.6}, "LDA against r²SCAN+rVV10": {"on_each_member's_sign": {"agree": 4, "disagree": 0}, "on_each_pair's_order": {"agree": 6, "disagree": 0}, "mean_difference": 0.2, "mean_absolute_difference_as_percent_of_the_mean_size": 25.1, "mean_absolute_difference_in_changes_between_members_as_percent_of_their_mean_size": 51.9}}}, {"quantity": "the permittivity between fields of ±1 MV/cm normal to the film", "methods_and_checks": ["DFT in VASP at 0 K, in small ordered cells, from structures that the learned potential PET-MAD proposed. Each functional has its own relaxations. Of the checks against measurements that bear on such cells, r²SCAN+rVV10 passed none and missed 1, as the members' records say."], "members": [{"member": "0%", "note": "Its own record lists a doubt.", "r²SCAN+rVV10": 211.0, "PBEsol": 264.0, "LDA": 176.0}, {"member": "25%", "note": "Its own record lists a doubt.", "r²SCAN+rVV10": 179.0, "PBEsol": 224.0, "LDA": 144.0}, {"member": "50%", "note": "Its own record lists a doubt.", "r²SCAN+rVV10": 153.0, "PBEsol": 195.0, "LDA": 126.0}, {"member": "100%", "note": "Its own record lists a doubt.", "r²SCAN+rVV10": 79.4, "PBEsol": 71.1, "LDA": 100.0}], "agreement": {"margin": 5.3, "all methods": {"on_each_member's_sign": {"agree": 4, "disagree": 0}, "on_each_pair's_order": {"agree": 6, "disagree": 0}}, "PBEsol against r²SCAN+rVV10": {"on_each_member's_sign": {"agree": 4, "disagree": 0}, "on_each_pair's_order": {"agree": 6, "disagree": 0}, "mean_difference": 32.9, "mean_absolute_difference_as_percent_of_the_mean_size": 23.8, "mean_absolute_difference_in_changes_between_members_as_percent_of_their_mean_size": 44.4}, "LDA against r²SCAN+rVV10": {"on_each_member's_sign": {"agree": 4, "disagree": 0}, "on_each_pair's_order": {"agree": 6, "disagree": 0}, "mean_difference": -19.1, "mean_absolute_difference_as_percent_of_the_mean_size": 18.9, "mean_absolute_difference_in_changes_between_members_as_percent_of_their_mean_size": 41.5}}}, {"quantity": "the gap, in eV", "methods_and_checks": ["DFT in VASP at 0 K, in small ordered cells, from structures that the learned potential PET-MAD proposed. Each functional has its own relaxations, but for the hybrids and any G₀W₀, which are on the r²SCAN+rVV10 structures. Of the checks against measurements that bear on such cells, HSE06 passed 1 and missed none, as the members' records say."], "members": [{"member": "0%", "note": "Its own record lists a doubt.", "r²SCAN+rVV10": 2.21, "PBEsol": 1.87, "LDA": 1.84, "HSE06": 3.4, "dielectric-dependent hybrid": 3.0}, {"member": "25%", "note": "Its own record lists a doubt.", "r²SCAN+rVV10": 2.25, "PBEsol": 1.91, "LDA": 1.88, "HSE06": 3.44, "dielectric-dependent hybrid": 3.05}, {"member": "50%", "note": "Its own record lists a doubt.", "r²SCAN+rVV10": 2.33, "PBEsol": 1.98, "LDA": 1.95, "HSE06": 3.5, "dielectric-dependent hybrid": 3.13}, {"member": "100%", "note": "Its own record lists a doubt.", "r²SCAN+rVV10": 2.5, "PBEsol": 2.13, "LDA": 2.06, "HSE06": 3.65, "dielectric-dependent hybrid": 3.34}], "agreement": {"margin": 0.02, "all methods": {"on_each_member's_sign": {"agree": 4, "disagree": 0}, "on_each_pair's_order": {"agree": 6, "disagree": 0}}, "PBEsol against r²SCAN+rVV10": {"on_each_member's_sign": {"agree": 4, "disagree": 0}, "on_each_pair's_order": {"agree": 6, "disagree": 0}, "mean_difference": -0.35, "mean_absolute_difference_as_percent_of_the_mean_size": 15.1, "mean_absolute_difference_in_changes_between_members_as_percent_of_their_mean_size": 10.5}, "LDA against r²SCAN+rVV10": {"on_each_member's_sign": {"agree": 4, "disagree": 0}, "on_each_pair's_order": {"agree": 6, "disagree": 0}, "mean_difference": -0.39, "mean_absolute_difference_as_percent_of_the_mean_size": 16.8, "mean_absolute_difference_in_changes_between_members_as_percent_of_their_mean_size": 23.2}, "HSE06 against r²SCAN+rVV10": {"on_each_member's_sign": {"agree": 4, "disagree": 0}, "on_each_pair's_order": {"agree": 6, "disagree": 0}, "mean_difference": 1.17, "mean_absolute_difference_as_percent_of_the_mean_size": 50.6, "mean_absolute_difference_in_changes_between_members_as_percent_of_their_mean_size": 14.7}, "dielectric-dependent hybrid against r²SCAN+rVV10": {"on_each_member's_sign": {"agree": 4, "disagree": 0}, "on_each_pair's_order": {"agree": 6, "disagree": 0}, "mean_difference": 0.807, "mean_absolute_difference_as_percent_of_the_mean_size": 34.8, "mean_absolute_difference_in_changes_between_members_as_percent_of_their_mean_size": 15.8}}}]}